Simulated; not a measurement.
{"formula": "Sr(H2SO4)(HSO4)2", "space_group": "P-1", "property": "spin–orbit splittings at the band edges", "method": {"name": "r²SCAN with spin–orbit coupling", "program": "dft", "known_error": "In our tests on 11 semiconductors with no atom heavier than tellurium, r²SCAN's split-off energies were typically 5% under the measured ones (in Carrier and Wei, arXiv:cond-mat/0403409), while its gaps are usually too narrow, and its spin splittings have had only one test against measurement (Sakano et al., arXiv:1205.3005)."}, "notes": ["The bands, and so the gap, were made self-consistent with spin–orbit coupling, with no atom moved.", "The crystal has an inversion, which with time reversal keeps every level twofold, so no band's spins are split.", "Coordinates of k are in the reciprocal axes of the conventional cell.", "The remaining notes are on the crystal's structure and ground state.", "The gap in r²SCAN+rVV10 is typically 20 to 30% too narrow, by our tests."], "values": {"r²SCAN_gap_without_the_coupling_eV": 6.87, "r²SCAN_gap_with_the_coupling_eV": 6.87, "valence_top_at": "near k = (0.5, 0.5, 0.33)", "conduction_bottom_at": "Γ", "valence_spin_splitting_meV": 0, "valence_spin_splitting_coefficient_α_eV_Å": 0, "conduction_spin_splitting_meV": 0, "conduction_spin_splitting_coefficient_α_eV_Å": 0}, "structure": {"cell": {"a": 5.993, "b": 8.373, "c": 9.951, "alpha": 81.84, "beta": 83.31, "gamma": 70.78}, "sites": [["Sr", "2i", 0.0015, 0.2613, 0.4431], ["H", "2i", 0.011, 0.9782, 0.8695], ["H", "2i", 0.2525, 0.5859, 0.122], ["H", "2i", 0.4449, 0.2195, 0.6653], ["H", "2i", 0.4994, 0.1539, 0.0773], ["S", "2i", 0.1241, 0.2227, 0.0595], ["S", "2i", 0.3412, 0.99, 0.6812], ["S", "2i", 0.3839, 0.5417, 0.3191], ["O", "2i", 0.0127, 0.7141, 0.057], ["O", "2i", 0.0436, 0.3142, 0.177], ["O", "2i", 0.151, 0.0318, 0.1018], ["O", "2i", 0.1609, 0.9704, 0.6034], ["O", "2i", 0.1797, 0.4975, 0.3903], ["O", "2i", 0.2892, 0.9496, 0.828], ["O", "2i", 0.2995, 0.1854, 0.6524], ["O", "2i", 0.3413, 0.7233, 0.3315], ["O", "2i", 0.3793, 0.2118, 0.0082], ["O", "2i", 0.3987, 0.5157, 0.167], ["O", "2i", 0.3906, 0.5683, 0.6363], ["O", "2i", 0.4166, 0.0994, 0.3609]], "relaxed_in": "r²SCAN+rVV10", "starting_structure": "a calculated one from the Materials Project"}, "ground_state": {"method": "r²SCAN+rVV10", "program": "dft", "energy_above_hull_meV_per_atom": 0, "magnetic_order": "none"}, "notes_on_the_results": {"notes": ["Without the coupling, neither edge is a threefold level that lies clear of the other bands, so no split-off energy is given."]}, "run_times": {"this_property": ["r²SCAN single point, 2 runs (40 atoms): 9 s (24 k-points) and 16 s (96 k-points) on 16 vCPUs (AMD EPYC).", "r²SCAN single point with band energies, 2 runs (40 atoms, 24 k-points): 20 s (bands at 90 k-points) and 22 s (bands at 38 k-points) on 16 vCPUs (AMD EPYC).", "r²SCAN+SOC single point with band energies (40 atoms, 24 k-points, with a search for the band edges over many further k-points): 30 s on 16 vCPUs (AMD EPYC).", "Together these used 26 vCPU-minutes."]}}